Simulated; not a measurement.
{"material": "YB₁₂ on O-terminated diamond(111)", "family": "contacts to diamond", "design": {"semiconductor": "diamond", "face": "(111)", "contact": "YB12", "termination": "O"}, "name": "YB₁₂ on O-terminated diamond(111)", "semiconductor": "diamond", "semiconductor_face": "(111)", "contact": "YB12", "contact_structure": "relaxed from COD 2310102", "contact_space_group": "Fm-3m", "spin": "none, so any magnetic order is left out", "terminating_element": "O", "segregated_element": null, "method": "Periodic cells of alternating semiconductor and contact, each with two interfaces and its own orientation of the contact, which takes the strain. The learned potential PET-MAD chose each cell's endings and arrangement. Our DFT code then relaxed all but the semiconductor's middle in r²SCAN (PAW, 480 eV). A barrier joins r²SCAN's Fermi level to the bulk's HSE06 band edges through the electrostatic potential in that middle, with spin–orbit coupling in the valence edge. It and the interface energy are means of the cell's two interfaces. The interface energy is against the bulk semiconductor and the strained contact, whose strain energy is the learned potential's, at the chemical potentials given, which are in the middle of any range that is left free, and against the pure element for any added atoms. That with no reservoir has each cell at the potentials that favour it least, of those that the two crystals allow. A relaxation has settled once its forces are under 0.12 eV/Å and the next step promises under 0.03 eV, or once they are under 0.35 eV/Å and two steps have gained under 0.03 eV.", "check_against_measurements": {"summary": "This method failed its comparison with measurements on such contacts. Against published hole barriers of 38 contacts on bare or terminated diamond, it was 0.62 eV off (root mean square), and 0.31 eV too high on average. The difference between two contacts or terminations was 0.66 eV off, which ties with the 0.67 eV of predicting none. Compounds and interface energies are unchecked. That comparison came before terminated faces were made to keep their order, and a rerun of most of those cases was no better. The calculated gap is 5.30 eV, against a measured 5.47 (as quoted by Baumann and Nemanich, Journal of Applied Physics 83, 2072, 1998). So these values are this method's, and aren't known to be a real contact's.", "properties": {}}, "notes": ["the interface energy includes the added atoms' binding, against their own gas or crystal, so it can be negative", "every interface is clean and at 0 K; the search lets the outer 3 to 4 Å of each crystal mix, which for a reactive metal can take up most or all of the contact, as that may be only 11 Å thick", "the search is short and can miss the lowest arrangement, and the barriers have no image lowering or band bending", "the k-mesh is shifted to leave out the zone's centre, so states at a band's very edge aren't sampled; a negative barrier means that the Fermi level lies in the band, and its size is rough", "VASP supplied the band edges' small steps from the k-mesh to the true extrema, and the spin–orbit shift", "each face has one terminating atom for each of its outer atoms, and the search favoured arrangements that keep that layer on it under the contact"], "caution": "Some of these results are doubtful; see the notes after them.", "electron_barrier_eV": 1.29, "hole_barrier_eV": 4.01, "hse06_band_gap_eV": 5.3, "interface_energy_J_per_m2": -4.48, "interface_energy_with_no_reservoir_J_per_m2": -4.38, "values_are": "means over the cells", "cells_without_a_result": 0, "barrier_standard_error_eV": 0.56, "barrier_standard_error_is": "from the difference between a cell's two interfaces", "chemical_potentials_against_the_elements_eV": {"C": 0.0, "Y": -1.74, "B": -0.14}, "cells": [{"contact_face": "(311)", "contact_strains_percent": [-0.7, -4.9], "area_angstrom2": 43.9, "formula": "C144B68O16Y6", "electron_barrier_eV": 1.53, "hole_barrier_eV": 3.77, "interface_energy_J_per_m2": -4.61, "rough_electron_barriers_at_the_semiconductors_upper_and_lower_faces_from_the_field_in_its_middle_eV": [1.41, 1.64], "k_mesh": [6, 4, 1], "largest_force_eV_per_angstrom": 0.191, "relaxation_settled": true, "thickest_mixed_layer_angstrom": 0.0, "contact_atoms": 74, "contact_atoms_over_3.6_angstrom_from_the_semiconductors": 64, "structure_from_the_learned_potential": {"lattice_angstrom": [[-5.035, 0.0, 0.0], [2.518, -8.722, 0.0], [2.4, -4.146, 35.121]], "species": ["B", "B", "B", "B", "B", "Y", "B", "B", "B", "B", "B", "B", "B", "B", "B", "B", "B", "Y", "B", "B", "B", "B", "O", "O", "O", "O", "O", "O", "O", "O", "C", "C", "C", "C", "C", "C", "C", "C", "C", "C", "C", "C", "C", "C", "C", "C", "C", "C", "C", "C", "C", "C", "C", "C", "C", "C", "C", "C", "C", "C", "C", "C", "C", "C", "C", "C", "C", "C", "C", "C", "C", "C", "C", "C", "C", "C", "C", "C", "C", "C", "C", "C", "C", "C", "C", "C", "C", "C", "C", "C", "C", "C", "C", "C", "C", "C", "C", "C", "C", "C", "C", "C", "C", "C", "C", "C", "C", "C", "C", "C", "C", "C", "C", "C", "C", "C", "C", "C", "C", "C", "C", "C", "C", "C", "C", "C", "C", "C", "C", "C", "C", "C", "C", "C", "C", "C", "C", "C", "C", "C", "C", "C", "C", "C", "C", "C", "C", "C", "C", "C", "C", "C", "C", "C", "C", "C", "C", "C", "C", "C", "C", "C", "C", "C", "C", "C", "C", "C", "C", "C", "C", "C", "C", "C", "O", "O", "O", "O", "O", "O", "O", "O", "B", "B", "B", "B", "Y", "B", "B", "B", "B", "B", "B", "B", "B", "B", "B", "B", "B", "B", "Y", "B", "B", "B", "B", "B", "B", "B", "B", "B", "B", "B", "B", "Y", "B", "B", "B", "B", "B", "B", "B", "B", "B", "B", "B", "B", "Y", "B", "B", "B", "B", "B", "B", "B"], "cartesian_positions_angstrom": [[-1.921, -3.547, -14.582], [-0.204, -3.305, -14.551], [-2.56, -0.602, -14.421], [-1.129, -6.315, -14.418], [-4.28, -0.45, -14.31], [1.38, -5.509, -13.984], [-1.705, -1.987, -13.796], [-1.131, -4.723, -13.672], [-0.296, -7.775, -13.622], [0.012, -1.811, -13.63], [-2.018, -7.59, -13.59], [0.701, -3.151, -12.917], [-2.333, -3.394, -12.915], [2.131, -7.387, -12.185], [-0.928, -2.41, -12.206], [0.521, -7.457, -12.166], [-0.501, -4.188, -12.153], [-3.643, -0.79, -11.714], [-2.581, -7.081, -10.555], [0.044, -7.191, -10.529], [-0.052, -4.386, -10.513], [-1.16, -2.121, -10.482], [-3.913, -3.743, -9.946], [-2.39, -1.507, -9.949], [-1.208, -7.891, -9.927], [-2.505, -5.86, -9.908], [-0.028, -5.822, -9.9], [-0.022, -1.447, -9.895], [-1.212, -3.585, -9.865], [1.245, -7.861, -9.849], [-3.816, -3.664, -8.531], [-2.497, -1.463, -8.512], [-2.518, -5.832, -8.496], [0.005, -1.443, -8.476], [-1.264, -3.626, -8.437], [-1.246, -7.981, -8.444], [-0.01, -5.816, -8.436], [1.262, -7.966, -8.416], [-3.762, -0.727, -8.009], [-2.538, -2.914, -7.998], [-1.27, -5.089, -7.958], [1.257, -5.1, -7.967], [-1.255, -0.722, -7.966], [-0.004, -2.903, -7.954], [-2.509, -7.261, -7.925], [0.0, -7.261, -7.918], [-2.53, -2.913, -6.436], [-3.768, -0.734, -6.436], [1.256, -5.082, -6.422], [-1.263, -5.08, -6.413], [-1.258, -0.727, -6.423], [-0.001, -2.907, -6.422], [0.0, -7.263, -6.393], [-2.511, -7.268, -6.396], [-1.264, -2.182, -5.918], [-2.524, -4.36, -5.904], [-0.0, -4.358, -5.9], [-3.779, -2.183, -5.914], [-5.028, -0.006, -5.907], [0.0, -8.726, -5.907], [1.262, -6.533, -5.898], [-1.257, -6.534, -5.89], [-2.52, -4.357, -4.362], [0.0, -4.361, -4.358], [-1.26, -2.178, -4.375], [-5.032, -0.002, -4.363], [-3.775, -2.179, -4.367], [-2.519, 0.001, -4.366], [1.261, -6.54, -4.362], [-1.261, -6.535, -4.357], [-0.001, -1.454, -3.855], [1.259, -7.996, -3.852], [0.002, -5.817, -3.846], [-2.515, -1.452, -3.854], [-1.258, -7.992, -3.852], [-2.52, -5.811, -3.849], [-3.776, -3.631, -3.851], [-1.261, -3.627, -3.855], [0.0, -1.454, -2.313], [1.259, -7.995, -2.313], [0.0, -5.814, -2.313], [-2.518, -1.454, -2.313], [-1.259, -7.995, -2.313], [-2.518, -5.814, -2.313], [-3.777, -3.634, -2.313], [-1.259, -3.634, -2.313], [-3.777, -0.727, -1.799], [-2.518, -7.268, -1.799], [1.259, -5.088, -1.799], [-1.259, -0.727, -1.799], [0.0, -7.268, -1.799], [-1.259, -5.088, -1.799], [-2.518, -2.907, -1.799], [0.0, -2.907, -1.799], [-3.777, -0.727, -0.257], [-2.518, -7.268, -0.257], [1.259, -5.088, -0.257], [-1.259, -0.727, -0.257], [0.0, -7.268, -0.257], [-1.259, -5.088, -0.257], [-2.518, -2.907, -0.257], [0.0, -2.907, -0.257], [-2.518, 0.0, 0.257], [-1.259, -6.541, 0.257], [-2.518, -4.361, 0.257], [0.0, 0.0, 0.257], [1.259, -6.541, 0.257], [0.0, -4.361, 0.257], [-1.259, -2.18, 0.257], [-3.777, -2.18, 0.257], [-2.518, 0.0, 1.799], [-1.259, -6.541, 1.799], [-2.518, -4.361, 1.799], [0.0, 0.0, 1.799], [1.259, -6.541, 1.799], [0.0, -4.361, 1.799], [-1.259, -2.18, 1.799], [-3.777, -2.18, 1.799], [1.259, -7.995, 2.313], [0.0, -5.814, 2.313], [-1.259, -3.634, 2.313], [-1.259, -7.995, 2.313], [-2.518, -5.814, 2.313], [-3.777, -3.634, 2.313], [0.0, -1.454, 2.313], [-2.518, -1.454, 2.313], [1.262, -7.996, 3.847], [-0.006, -5.812, 3.85], [-1.263, -3.628, 3.855], [-1.257, -7.999, 3.847], [-2.517, -5.811, 3.848], [-3.776, -3.633, 3.853], [0.001, -1.455, 3.857], [-2.519, -1.452, 3.858], [-2.514, -7.272, 4.354], [1.258, -5.087, 4.355], [0.001, -7.274, 4.355], [-1.264, -5.08, 4.363], [0.001, -2.906, 4.368], [-1.258, -0.726, 4.367], [-2.522, -2.902, 4.374], [-3.778, -0.729, 4.372], [1.261, -5.082, 5.887], [-0.003, -7.272, 5.887], [-2.518, -7.269, 5.887], [-1.264, -5.085, 5.898], [0.003, -2.904, 5.914], [-1.255, -0.728, 5.918], [-3.778, -0.727, 5.925], [-2.521, -2.908, 5.926], [-1.261, -6.545, 6.386], [1.256, -6.54, 6.38], [-0.0, -4.36, 6.399], [-2.523, -4.36, 6.427], [0.002, -8.724, 6.424], [-2.515, -8.716, 6.428], [-1.257, -2.184, 6.43], [-3.776, -2.182, 6.45], [1.26, -6.536, 7.891], [-1.262, -6.541, 7.903], [-0.004, -4.359, 7.92], [-2.527, -4.367, 7.981], [-2.516, -0.003, 7.987], [-2.514, -8.712, 7.993], [-1.256, -2.195, 7.983], [-3.785, -2.187, 8.03], [-0.003, -5.816, 8.367], [1.256, -7.965, 8.425], [-2.52, -5.827, 8.434], [-1.247, -7.969, 8.468], [-1.254, -3.667, 8.489], [-3.801, -3.659, 8.514], [-2.502, -1.467, 8.504], [-0.012, -1.448, 8.507], [-0.007, -5.823, 9.806], [-2.522, -5.861, 9.821], [1.25, -7.856, 9.888], [-1.221, -3.738, 9.901], [-2.441, -1.444, 9.942], [-0.034, -1.398, 9.941], [-3.914, -3.742, 9.952], [-1.224, -7.859, 9.974], [-0.107, -4.433, 10.453], [-2.528, -7.072, 10.491], [0.045, -7.139, 10.496], [-1.228, -1.341, 10.634], [-3.6, -2.414, 11.831], [0.448, -6.822, 12.121], [-2.762, -6.818, 12.162], [-0.276, -4.942, 12.205], [-1.224, -0.996, 12.275], [1.39, -5.208, 12.359], [-2.001, -5.121, 12.441], [-0.223, -8.58, 13.006], [-2.053, -8.594, 13.007], [-0.266, -1.321, 13.675], [1.29, -7.24, 13.757], [0.484, -4.305, 13.723], [-2.034, -1.342, 13.733], [-2.766, -4.393, 13.808], [-1.157, -6.459, 14.332], [0.509, -2.676, 14.373], [-2.806, -2.711, 14.416], [1.283, -5.681, 14.654], [2.226, -8.524, 14.603], [0.472, -8.545, 14.635], [-0.307, -4.027, 15.305], [-1.979, -4.013, 15.343], [-2.767, -5.426, 16.074], [-2.037, -8.301, 16.07], [-0.305, -8.258, 16.102], [-3.692, -2.484, 15.998], [0.54, -5.344, 16.205], [-1.162, -1.673, 16.382], [-1.965, -6.716, 16.844], [-3.707, -0.92, 16.821], [0.448, -3.728, 16.88], [-2.872, -3.867, 16.872], [-0.236, -6.668, 16.9], [2.213, -8.085, 17.597], [0.564, -8.047, 17.611], [-2.724, -0.743, 18.27], [-2.07, -3.633, 18.354], [-0.364, -3.421, 18.356], [-1.104, -6.442, 18.394], [-4.424, -0.621, 18.502], [1.388, -5.668, 18.752], [-1.901, -2.032, 19.012], [-1.094, -4.878, 19.174], [-2.058, -7.704, 19.106], [-0.362, -7.935, 19.12], [-0.203, -1.917, 19.264], [-2.809, -3.306, 19.918], [0.546, -3.354, 19.928]]}, "structure_relaxed_in_r2scan": {"lattice_angstrom": [[-5.035, 0.0, 0.0], [2.518, -8.722, 0.0], [2.445, -4.241, 35.174]], "species": ["B", "B", "B", "B", "B", "Y", "B", "B", "B", "B", "B", "B", "B", "B", "B", "B", "B", "Y", "B", "B", "B", "B", "O", "O", "O", "O", "O", "O", "O", "O", "C", "C", "C", "C", "C", "C", "C", "C", "C", "C", "C", "C", "C", "C", "C", "C", "C", "C", "C", "C", "C", "C", "C", "C", "C", "C", "C", "C", "C", "C", "C", "C", "C", "C", "C", "C", "C", "C", "C", "C", "C", "C", "C", "C", "C", "C", "C", "C", "C", "C", "C", "C", "C", "C", "C", "C", "C", "C", "C", "C", "C", "C", "C", "C", "C", "C", "C", "C", "C", "C", "C", "C", "C", "C", "C", "C", "C", "C", "C", "C", "C", "C", "C", "C", "C", "C", "C", "C", "C", "C", "C", "C", "C", "C", "C", "C", "C", "C", "C", "C", "C", "C", "C", "C", "C", "C", "C", "C", "C", "C", "C", "C", "C", "C", "C", "C", "C", "C", "C", "C", "C", "C", "C", "C", "C", "C", "C", "C", "C", "C", "C", "C", "C", "C", "C", "C", "C", "C", "C", "C", "C", "C", "C", "C", "O", "O", "O", "O", "O", "O", "O", "O", "B", "B", "B", "B", "Y", "B", "B", "B", "B", "B", "B", "B", "B", "B", "B", "B", "B", "B", "Y", "B", "B", "B", "B", "B", "B", "B", "B", "B", "B", "B", "B", "Y", "B", "B", "B", "B", "B", "B", "B", "B", "B", "B", "B", "B", "Y", "B", "B", "B", "B", "B", "B", "B"], "cartesian_positions_angstrom": [[-1.936, -3.503, -14.575], [-0.196, -3.337, -14.56], [-2.613, -0.562, -14.427], [-1.129, -6.291, -14.433], [-4.332, -0.426, -14.326], [1.386, -5.495, -14.037], [-1.781, -1.915, -13.751], [-1.128, -4.707, -13.688], [-0.315, -7.72, -13.649], [-0.042, -1.795, -13.637], [-2.048, -7.554, -13.643], [0.677, -3.129, -12.927], [-2.446, -3.3, -12.946], [2.128, -7.405, -12.186], [-0.977, -2.385, -12.205], [0.499, -7.438, -12.185], [-0.514, -4.171, -12.153], [-3.601, -0.76, -11.82], [-2.547, -7.1, -10.568], [0.062, -7.184, -10.561], [-0.054, -4.388, -10.522], [-1.168, -2.088, -10.508], [-3.901, -3.74, -9.932], [-2.4, -1.506, -9.936], [-1.211, -7.885, -9.914], [-2.502, -5.868, -9.892], [-0.032, -5.815, -9.896], [-0.024, -1.444, -9.895], [-1.212, -3.595, -9.868], [1.25, -7.855, -9.841], [-3.812, -3.661, -8.539], [-2.496, -1.464, -8.524], [-2.516, -5.835, -8.495], [0.001, -1.447, -8.494], [-1.258, -3.625, -8.456], [-1.246, -7.986, -8.456], [-0.006, -5.817, -8.45], [1.26, -7.97, -8.426], [-3.765, -0.732, -8.013], [-2.533, -2.915, -8.009], [-1.265, -5.088, -7.969], [1.258, -5.097, -7.974], [-1.257, -0.722, -7.968], [-0.0, -2.903, -7.958], [-2.51, -7.267, -7.934], [-0.001, -7.261, -7.929], [-2.525, -2.915, -6.447], [-3.77, -0.733, -6.442], [1.259, -5.089, -6.428], [-1.262, -5.084, -6.424], [-1.258, -0.728, -6.426], [0.003, -2.906, -6.427], [-0.003, -7.261, -6.401], [-2.51, -7.267, -6.405], [-1.262, -2.184, -5.921], [-2.521, -4.361, -5.914], [0.001, -4.359, -5.909], [-3.773, -2.184, -5.922], [-5.03, -0.004, -5.915], [0.0, -8.723, -5.914], [1.262, -6.539, -5.9], [-1.259, -6.534, -5.894], [-2.52, -4.36, -4.37], [-0.002, -4.358, -4.368], [-1.263, -2.181, -4.374], [-5.034, -0.007, -4.372], [-3.776, -2.179, -4.376], [-2.521, -0.005, -4.371], [1.259, -6.543, -4.363], [-1.26, -6.539, -4.359], [-0.0, -1.457, -3.857], [1.258, -8.0, -3.856], [0.001, -5.812, -3.852], [-2.52, -1.456, -3.855], [-1.26, -7.998, -3.854], [-2.52, -5.813, -3.851], [-3.777, -3.632, -3.856], [-1.262, -3.633, -3.856], [0.0, -1.454, -2.313], [1.259, -7.995, -2.313], [0.0, -5.814, -2.313], [-2.518, -1.454, -2.313], [-1.259, -7.995, -2.313], [-2.518, -5.814, -2.313], [-3.777, -3.634, -2.313], [-1.259, -3.634, -2.313], [-3.777, -0.727, -1.799], [-2.518, -7.268, -1.799], [1.259, -5.088, -1.799], [-1.259, -0.727, -1.799], [0.0, -7.268, -1.799], [-1.259, -5.088, -1.799], [-2.518, -2.907, -1.799], [0.0, -2.907, -1.799], [-3.777, -0.727, -0.257], [-2.518, -7.268, -0.257], [1.259, -5.088, -0.257], [-1.259, -0.727, -0.257], [0.0, -7.268, -0.257], [-1.259, -5.088, -0.257], [-2.518, -2.907, -0.257], [0.0, -2.907, -0.257], [-2.518, 0.0, 0.257], [-1.259, -6.541, 0.257], [-2.518, -4.361, 0.257], [0.0, 0.0, 0.257], [1.259, -6.541, 0.257], [0.0, -4.361, 0.257], [-1.259, -2.18, 0.257], [-3.777, -2.18, 0.257], [-2.518, 0.0, 1.799], [-1.259, -6.541, 1.799], [-2.518, -4.361, 1.799], [0.0, 0.0, 1.799], [1.259, -6.541, 1.799], [0.0, -4.361, 1.799], [-1.259, -2.18, 1.799], [-3.777, -2.18, 1.799], [1.259, -7.995, 2.313], [0.0, -5.814, 2.313], [-1.259, -3.634, 2.313], [-1.259, -7.995, 2.313], [-2.518, -5.814, 2.313], [-3.777, -3.634, 2.313], [0.0, -1.454, 2.313], [-2.518, -1.454, 2.313], [1.261, -7.997, 3.852], [-0.001, -5.816, 3.85], [-1.258, -3.635, 3.856], [-1.258, -7.998, 3.852], [-2.517, -5.816, 3.849], [-3.774, -3.636, 3.855], [0.002, -1.453, 3.86], [-2.517, -1.456, 3.862], [-2.515, -7.273, 4.363], [1.26, -5.09, 4.362], [0.001, -7.274, 4.361], [-1.261, -5.089, 4.363], [0.003, -2.905, 4.371], [-1.258, -0.726, 4.378], [-2.517, -2.907, 4.375], [-3.775, -0.728, 4.38], [1.262, -5.086, 5.894], [-0.0, -7.276, 5.893], [-2.516, -7.273, 5.898], [-1.261, -5.085, 5.898], [0.001, -2.903, 5.916], [-1.256, -0.729, 5.93], [-3.776, -0.729, 5.933], [-2.521, -2.904, 5.925], [-1.257, -6.547, 6.394], [1.258, -6.545, 6.39], [0.001, -4.36, 6.404], [-2.521, -4.358, 6.429], [0.001, -8.723, 6.44], [-2.513, -8.72, 6.444], [-1.258, -2.183, 6.443], [-3.779, -2.179, 6.458], [1.261, -6.538, 7.907], [-1.257, -6.544, 7.916], [-0.004, -4.361, 7.924], [-2.523, -4.366, 7.977], [-2.514, -0.001, 8.004], [-2.511, -8.717, 8.014], [-1.256, -2.192, 7.991], [-3.779, -2.183, 8.031], [-0.001, -5.813, 8.388], [1.26, -7.968, 8.454], [-2.513, -5.827, 8.441], [-1.244, -7.972, 8.492], [-1.252, -3.663, 8.496], [-3.802, -3.655, 8.51], [-2.501, -1.466, 8.523], [-0.014, -1.454, 8.538], [-0.002, -5.811, 9.801], [-2.511, -5.858, 9.804], [1.256, -7.852, 9.893], [-1.218, -3.74, 9.888], [-2.458, -1.457, 9.935], [-0.05, -1.419, 9.961], [-3.91, -3.738, 9.91], [-1.217, -7.841, 9.977], [-0.089, -4.417, 10.47], [-2.486, -7.061, 10.531], [0.082, -7.108, 10.544], [-1.258, -1.397, 10.68], [-3.588, -2.475, 11.873], [0.536, -6.622, 12.105], [-2.78, -6.631, 12.132], [-0.218, -4.863, 12.21], [-1.356, -1.174, 12.302], [1.465, -5.072, 12.249], [-1.962, -5.031, 12.474], [-0.086, -8.831, 13.006], [-1.775, -8.915, 13.212], [-0.234, -1.446, 13.688], [1.25, -7.27, 13.687], [0.55, -4.338, 13.766], [-1.964, -1.539, 13.806], [-2.743, -4.512, 13.908], [-1.162, -6.552, 14.295], [0.541, -2.759, 14.474], [-2.768, -2.83, 14.545], [1.24, -5.748, 14.691], [2.298, -8.542, 14.565], [0.559, -8.63, 14.626], [-0.271, -4.138, 15.336], [-1.925, -4.105, 15.39], [-2.723, -5.504, 16.06], [-1.972, -8.346, 16.077], [-0.238, -8.329, 16.101], [-3.666, -2.538, 16.07], [0.598, -5.407, 16.284], [-1.116, -1.701, 16.41], [-1.922, -6.77, 16.854], [-3.663, -0.982, 16.838], [0.445, -3.786, 16.921], [-2.884, -3.975, 16.91], [-0.188, -6.753, 16.963], [2.266, -8.146, 17.623], [0.622, -8.155, 17.622], [-2.69, -0.825, 18.323], [-2.084, -3.744, 18.412], [-0.393, -3.473, 18.39], [-1.111, -6.512, 18.428], [-4.379, -0.708, 18.516], [1.415, -5.801, 18.842], [-1.874, -2.136, 19.034], [-1.081, -4.964, 19.215], [-2.016, -7.808, 19.169], [-0.31, -7.996, 19.14], [-0.184, -1.988, 19.292], [-2.824, -3.395, 19.954], [0.553, -3.429, 19.958]]}}, {"contact_face": "(311)", "contact_strains_percent": [-0.7, -4.9], "area_angstrom2": 43.9, "formula": "C144B68O16Y6", "electron_barrier_eV": 1.05, "hole_barrier_eV": 4.25, "interface_energy_J_per_m2": -4.36, "rough_electron_barriers_at_the_semiconductors_upper_and_lower_faces_from_the_field_in_its_middle_eV": [-0.07, 2.16], "k_mesh": [6, 4, 1], "largest_force_eV_per_angstrom": 0.209, "relaxation_settled": true, "thickest_mixed_layer_angstrom": 0.0, "contact_atoms": 74, "contact_atoms_over_3.6_angstrom_from_the_semiconductors": 64, "structure_from_the_learned_potential": {"lattice_angstrom": [[-5.035, 0.0, 0.0], [2.518, -8.722, 0.0], [1.615, -2.612, 35.137]], "species": ["B", "B", "B", "B", "B", "Y", "B", "B", "B", "B", "B", "B", "B", "B", "B", "B", "B", "Y", "B", "B", "B", "B", "O", "O", "O", "O", "O", "O", "O", "O", "C", "C", "C", "C", "C", "C", "C", "C", "C", "C", "C", "C", "C", "C", "C", "C", "C", "C", "C", "C", "C", "C", "C", "C", "C", "C", "C", "C", "C", "C", "C", "C", "C", "C", "C", "C", "C", "C", "C", "C", "C", "C", "C", "C", "C", "C", "C", "C", "C", "C", "C", "C", "C", "C", "C", "C", "C", "C", "C", "C", "C", "C", "C", "C", "C", "C", "C", "C", "C", "C", "C", "C", "C", "C", "C", "C", "C", "C", "C", "C", "C", "C", "C", "C", "C", "C", "C", "C", "C", "C", "C", "C", "C", "C", "C", "C", "C", "C", "C", "C", "C", "C", "C", "C", "C", "C", "C", "C", "C", "C", "C", "C", "C", "C", "C", "C", "C", "C", "C", "C", "C", "C", "C", "C", "C", "C", "C", "C", "C", "C", "C", "C", "C", "C", "C", "C", "C", "C", "C", "C", "C", "C", "C", "C", "O", "O", "O", "O", "O", "O", "O", "O", "B", "B", "B", "B", "B", "Y", "B", "B", "B", "B", "B", "B", "B", "B", "B", "B", "B", "B", "Y", "B", "B", "B", "B", "B", "B", "B", "B", "B", "B", "B", "B", "Y", "B", "B", "B", "B", "B", "B", "B", "B", "B", "B", "B", "B", "Y", "B", "B", "B", "B", "B", "B", "B"], "cartesian_positions_angstrom": [[-2.007, -5.927, -14.619], [1.319, -6.2, -14.587], [-3.893, -0.099, -14.502], [-2.829, -3.186, -14.478], [-2.183, -0.282, -14.321], [-0.311, -3.963, -14.08], [-3.676, -1.689, -13.797], [-2.244, -7.474, -13.836], [-2.84, -4.766, -13.715], [-1.963, -1.9, -13.679], [1.082, -7.655, -13.614], [-1.611, -6.049, -12.944], [0.433, -6.284, -12.917], [0.428, -1.897, -12.497], [-2.954, -7.046, -12.21], [-1.194, -2.195, -12.175], [-3.363, -5.273, -12.139], [-0.251, -8.7, -11.642], [-0.009, -1.806, -11.035], [-1.823, -2.58, -10.582], [1.252, -5.018, -10.483], [-2.657, -7.288, -10.461], [0.099, -5.743, -9.942], [-1.403, -7.89, -9.923], [-2.456, -1.516, -9.899], [1.266, -7.997, -9.885], [-3.727, -3.703, -9.898], [-1.264, -3.602, -9.894], [-2.592, -5.872, -9.874], [0.113, -1.374, -9.815], [0.018, -5.788, -8.539], [-1.286, -7.982, -8.49], [-3.776, -3.641, -8.489], [-1.275, -3.627, -8.486], [1.241, -8.005, -8.465], [-2.512, -1.472, -8.466], [0.014, -1.455, -8.444], [-2.53, -5.829, -8.44], [-0.014, -7.254, -8.007], [-1.261, -5.084, -7.997], [-3.77, -0.725, -7.965], [-0.008, -2.917, -7.97], [-1.262, -0.738, -7.951], [-2.519, -2.915, -7.952], [1.254, -5.079, -7.939], [-2.531, -7.277, -7.932], [-0.006, -7.265, -6.442], [-3.772, -0.726, -6.416], [-1.261, -5.089, -6.439], [-1.261, -0.73, -6.411], [-0.003, -2.911, -6.426], [1.254, -5.092, -6.411], [-2.522, -2.91, -6.415], [-2.532, -7.269, -6.406], [-0.003, -8.719, -5.913], [-0.001, -0.001, -5.905], [-1.26, -2.184, -5.904], [-1.261, -6.541, -5.917], [1.245, -6.542, -5.902], [-2.519, -4.364, -5.908], [-3.78, -2.186, -5.906], [-0.007, -4.364, -5.905], [-1.255, -2.186, -4.368], [2.518, -8.722, -4.367], [-0.003, -8.718, -4.372], [-1.264, -6.538, -4.371], [-2.514, -4.365, -4.372], [1.257, -6.538, -4.371], [-0.007, -4.36, -4.364], [-3.78, -2.182, -4.366], [-0.002, -1.454, -3.853], [1.255, -7.99, -3.857], [-0.001, -5.816, -3.854], [-2.515, -1.457, -3.861], [-1.26, -7.992, -3.854], [-2.523, -5.813, -3.851], [-3.776, -3.641, -3.855], [-1.264, -3.635, -3.851], [0.0, -1.454, -2.313], [1.259, -7.995, -2.313], [0.0, -5.814, -2.313], [-2.518, -1.454, -2.313], [-1.259, -7.995, -2.313], [-2.518, -5.814, -2.313], [-3.777, -3.634, -2.313], [-1.259, -3.634, -2.313], [-3.777, -0.727, -1.799], [-2.518, -7.268, -1.799], [1.259, -5.088, -1.799], [-1.259, -0.727, -1.799], [0.0, -7.268, -1.799], [-1.259, -5.088, -1.799], [-2.518, -2.907, -1.799], [0.0, -2.907, -1.799], [-3.777, -0.727, -0.257], [-2.518, -7.268, -0.257], [1.259, -5.088, -0.257], [-1.259, -0.727, -0.257], [0.0, -7.268, -0.257], [-1.259, -5.088, -0.257], [-2.518, -2.907, -0.257], [0.0, -2.907, -0.257], [-2.518, 0.0, 0.257], [-1.259, -6.541, 0.257], [-2.518, -4.361, 0.257], [0.0, 0.0, 0.257], [1.259, -6.541, 0.257], [0.0, -4.361, 0.257], [-1.259, -2.18, 0.257], [-3.777, -2.18, 0.257], [-2.518, 0.0, 1.799], [-1.259, -6.541, 1.799], [-2.518, -4.361, 1.799], [0.0, 0.0, 1.799], [1.259, -6.541, 1.799], [0.0, -4.361, 1.799], [-1.259, -2.18, 1.799], [-3.777, -2.18, 1.799], [1.259, -7.995, 2.313], [0.0, -5.814, 2.313], [-1.259, -3.634, 2.313], [-1.259, -7.995, 2.313], [-2.518, -5.814, 2.313], [-3.777, -3.634, 2.313], [0.0, -1.454, 2.313], [-2.518, -1.454, 2.313], [1.261, -7.997, 3.852], [0.002, -5.82, 3.859], [-1.259, -3.631, 3.852], [-1.26, -7.991, 3.858], [-2.519, -5.813, 3.855], [-3.776, -3.638, 3.857], [-0.001, -1.454, 3.853], [-2.521, -1.452, 3.853], [-1.261, -0.727, 4.354], [-3.779, -0.725, 4.357], [-2.518, -2.91, 4.362], [0.006, -7.271, 4.368], [0.0, -2.912, 4.364], [1.26, -5.093, 4.379], [-2.523, -7.262, 4.368], [-1.259, -5.084, 4.364], [-1.265, -0.724, 5.881], [-3.783, -0.725, 5.888], [-2.523, -2.904, 5.902], [-0.003, -2.902, 5.903], [0.002, -7.26, 5.91], [-2.522, -7.259, 5.914], [-1.258, -5.08, 5.918], [1.258, -5.081, 5.933], [-0.01, -0.001, 6.394], [-3.779, -2.174, 6.404], [-2.52, 0.001, 6.391], [-1.264, -2.17, 6.396], [-1.258, -6.538, 6.43], [-2.519, -4.354, 6.437], [0.002, -4.352, 6.439], [1.255, -6.536, 6.451], [-0.013, -0.007, 7.93], [-3.776, -2.177, 7.949], [-2.517, -0.008, 7.927], [-1.254, -2.172, 7.928], [-1.258, -6.541, 7.98], [-2.512, -4.353, 8.004], [-0.001, -4.354, 8.009], [1.259, -6.532, 8.042], [-1.264, -8.028, 8.406], [0.0, -1.453, 8.428], [-2.513, -1.455, 8.422], [-1.258, -3.596, 8.447], [1.252, -8.015, 8.46], [-3.774, -3.613, 8.466], [-2.5, -5.811, 8.521], [-0.018, -5.812, 8.528], [-1.256, -8.166, 9.839], [-1.256, -3.472, 9.892], [-0.002, -1.456, 9.919], [-2.512, -1.454, 9.914], [1.26, -8.173, 9.946], [-2.45, -5.841, 9.957], [-0.071, -5.836, 9.964], [-3.782, -3.472, 9.962], [0.019, -0.082, 10.558], [-2.531, -0.082, 10.56], [-2.482, -2.811, 10.596], [-0.043, -2.804, 10.605], [-1.263, -6.008, 10.661], [1.264, -5.009, 12.032], [-2.084, -8.468, 12.163], [-0.426, -8.471, 12.163], [-2.068, -2.988, 12.227], [-0.445, -2.976, 12.234], [-1.261, -6.678, 12.272], [2.103, -7.308, 13.053], [0.411, -7.31, 13.068], [0.396, -3.151, 13.68], [-2.902, -3.19, 13.683], [-3.756, -0.289, 13.715], [-0.384, -6.052, 13.799], [-2.082, -6.105, 13.845], [-1.253, -1.022, 14.102], [0.418, -4.732, 14.493], [-3.764, -1.843, 14.487], [-2.872, -4.758, 14.506], [-2.166, -7.728, 14.593], [-0.437, -7.631, 14.62], [-0.403, -3.37, 15.259], [-2.072, -3.386, 15.256], [-2.886, -2.054, 16.041], [0.356, -7.849, 16.078], [2.076, -7.977, 16.036], [1.297, -5.007, 16.039], [0.428, -2.055, 16.082], [-1.249, -5.775, 16.408], [-2.103, -0.753, 16.76], [1.332, -6.568, 16.817], [-2.887, -3.666, 16.815], [0.411, -3.661, 16.816], [-0.382, -0.794, 16.868], [-0.458, -8.179, 17.581], [-2.109, -8.103, 17.564], [-3.02, -6.868, 18.472], [-2.096, -4.013, 18.295], [-0.384, -3.878, 18.296], [-1.34, -1.047, 18.337], [0.314, -6.765, 18.246], [-3.801, -1.815, 18.681], [-2.227, -5.548, 19.212], [-1.319, -2.611, 19.125], [2.155, -8.53, 19.073], [0.442, -8.302, 19.096], [-0.512, -5.477, 19.006], [-3.004, -4.097, 19.816], [0.361, -4.15, 19.87]]}, "structure_relaxed_in_r2scan": {"lattice_angstrom": [[-5.035, 0.0, 0.0], [2.518, -8.722, 0.0], [1.559, -2.577, 35.167]], "species": ["B", "B", "B", "B", "B", "Y", "B", "B", "B", "B", "B", "B", "B", "B", "B", "B", "B", "Y", "B", "B", "B", "B", "O", "O", "O", "O", "O", "O", "O", "O", "C", "C", "C", "C", "C", "C", "C", "C", "C", "C", "C", "C", "C", "C", "C", "C", "C", "C", "C", "C", "C", "C", "C", "C", "C", "C", "C", "C", "C", "C", "C", "C", "C", "C", "C", "C", "C", "C", "C", "C", "C", "C", "C", "C", "C", "C", "C", "C", "C", "C", "C", "C", "C", "C", "C", "C", "C", "C", "C", "C", "C", "C", "C", "C", "C", "C", "C", "C", "C", "C", "C", "C", "C", "C", "C", "C", "C", "C", "C", "C", "C", "C", "C", "C", "C", "C", "C", "C", "C", "C", "C", "C", "C", "C", "C", "C", "C", "C", "C", "C", "C", "C", "C", "C", "C", "C", "C", "C", "C", "C", "C", "C", "C", "C", "C", "C", "C", "C", "C", "C", "C", "C", "C", "C", "C", "C", "C", "C", "C", "C", "C", "C", "C", "C", "C", "C", "C", "C", "C", "C", "C", "C", "C", "C", "O", "O", "O", "O", "O", "O", "O", "O", "B", "B", "B", "B", "B", "Y", "B", "B", "B", "B", "B", "B", "B", "B", "B", "B", "B", "B", "Y", "B", "B", "B", "B", "B", "B", "B", "B", "B", "B", "B", "B", "Y", "B", "B", "B", "B", "B", "B", "B", "B", "B", "B", "B", "B", "Y", "B", "B", "B", "B", "B", "B", "B"], "cartesian_positions_angstrom": [[-1.942, -5.926, -14.609], [1.388, -6.2, -14.594], [-3.853, -0.125, -14.552], [-2.806, -3.184, -14.492], [-2.146, -0.303, -14.327], [-0.285, -3.951, -14.114], [-3.639, -1.694, -13.815], [-2.187, -7.5, -13.853], [-2.798, -4.748, -13.704], [-1.929, -1.917, -13.686], [1.134, -7.675, -13.609], [-1.455, -6.146, -12.978], [0.463, -6.32, -12.92], [0.465, -1.853, -12.493], [-2.886, -7.058, -12.213], [-1.186, -2.176, -12.153], [-3.372, -5.267, -12.159], [-0.243, -8.708, -11.69], [-0.062, -1.612, -11.091], [-1.785, -2.55, -10.587], [1.248, -5.004, -10.493], [-2.631, -7.301, -10.482], [0.096, -5.731, -9.927], [-1.381, -7.886, -9.914], [-2.446, -1.512, -9.892], [1.28, -7.995, -9.886], [-3.718, -3.715, -9.872], [-1.254, -3.588, -9.883], [-2.59, -5.881, -9.872], [0.168, -1.414, -9.805], [0.022, -5.79, -8.536], [-1.283, -7.978, -8.498], [-3.772, -3.656, -8.483], [-1.272, -3.623, -8.484], [1.248, -8.0, -8.479], [-2.514, -1.473, -8.474], [0.011, -1.46, -8.463], [-2.526, -5.826, -8.452], [-0.009, -7.259, -8.003], [-1.257, -5.086, -7.999], [-3.772, -0.724, -7.97], [-0.002, -2.918, -7.965], [-1.263, -0.732, -7.966], [-2.523, -2.913, -7.95], [1.259, -5.088, -7.939], [-2.527, -7.272, -7.941], [-0.003, -7.264, -6.441], [-3.77, -0.72, -6.424], [-1.256, -5.087, -6.438], [-1.258, -0.724, -6.424], [0.0, -2.909, -6.424], [1.258, -5.094, -6.414], [-2.518, -2.908, -6.416], [-2.522, -7.27, -6.416], [0.002, -8.716, -5.911], [0.001, 0.0, -5.905], [-1.258, -2.178, -5.908], [-1.258, -6.54, -5.918], [1.255, -6.544, -5.904], [-2.516, -4.363, -5.911], [-3.776, -2.179, -5.909], [0.001, -4.362, -5.911], [-1.258, -2.182, -4.368], [2.52, -8.723, -4.364], [-0.002, -8.72, -4.367], [-1.258, -6.536, -4.374], [-2.515, -4.361, -4.37], [1.256, -6.543, -4.364], [-0.002, -4.361, -4.37], [-3.776, -2.181, -4.368], [0.0, -1.455, -3.854], [1.258, -7.997, -3.854], [-0.001, -5.814, -3.854], [-2.517, -1.454, -3.855], [-1.258, -7.99, -3.856], [-2.518, -5.813, -3.855], [-3.776, -3.636, -3.856], [-1.259, -3.635, -3.853], [0.0, -1.454, -2.313], [1.259, -7.995, -2.313], [0.0, -5.814, -2.313], [-2.518, -1.454, -2.313], [-1.259, -7.995, -2.313], [-2.518, -5.814, -2.313], [-3.777, -3.634, -2.313], [-1.259, -3.634, -2.313], [-3.777, -0.727, -1.799], [-2.518, -7.268, -1.799], [1.259, -5.088, -1.799], [-1.259, -0.727, -1.799], [0.0, -7.268, -1.799], [-1.259, -5.088, -1.799], [-2.518, -2.907, -1.799], [0.0, -2.907, -1.799], [-3.777, -0.727, -0.257], [-2.518, -7.268, -0.257], [1.259, -5.088, -0.257], [-1.259, -0.727, -0.257], [0.0, -7.268, -0.257], [-1.259, -5.088, -0.257], [-2.518, -2.907, -0.257], [0.0, -2.907, -0.257], [-2.518, 0.0, 0.257], [-1.259, -6.541, 0.257], [-2.518, -4.361, 0.257], [0.0, 0.0, 0.257], [1.259, -6.541, 0.257], [0.0, -4.361, 0.257], [-1.259, -2.18, 0.257], [-3.777, -2.18, 0.257], [-2.518, 0.0, 1.799], [-1.259, -6.541, 1.799], [-2.518, -4.361, 1.799], [0.0, 0.0, 1.799], [1.259, -6.541, 1.799], [0.0, -4.361, 1.799], [-1.259, -2.18, 1.799], [-3.777, -2.18, 1.799], [1.259, -7.995, 2.313], [0.0, -5.814, 2.313], [-1.259, -3.634, 2.313], [-1.259, -7.995, 2.313], [-2.518, -5.814, 2.313], [-3.777, -3.634, 2.313], [0.0, -1.454, 2.313], [-2.518, -1.454, 2.313], [1.259, -7.992, 3.853], [0.002, -5.813, 3.859], [-1.258, -3.636, 3.854], [-1.26, -7.994, 3.856], [-2.517, -5.812, 3.859], [-3.777, -3.635, 3.856], [-0.0, -1.456, 3.849], [-2.519, -1.455, 3.85], [-1.259, -0.727, 4.356], [-3.778, -0.728, 4.362], [-2.517, -2.911, 4.366], [0.001, -7.265, 4.37], [-0.0, -2.911, 4.369], [1.26, -5.087, 4.377], [-2.519, -7.263, 4.37], [-1.258, -5.087, 4.377], [-1.26, -0.723, 5.885], [-3.777, -0.728, 5.897], [-2.518, -2.91, 5.907], [0.002, -2.911, 5.91], [0.004, -7.266, 5.916], [-2.521, -7.264, 5.916], [-1.256, -5.09, 5.927], [1.261, -5.093, 5.93], [-0.006, -0.002, 6.404], [-3.776, -2.18, 6.413], [-2.514, -0.003, 6.405], [-1.258, -2.173, 6.398], [-1.258, -6.544, 6.434], [-2.518, -4.363, 6.44], [0.005, -4.364, 6.443], [1.258, -6.543, 6.459], [-0.005, -0.012, 7.937], [-3.776, -2.18, 7.953], [-2.513, -0.011, 7.939], [-1.259, -2.169, 7.931], [-1.259, -6.546, 7.978], [-2.514, -4.354, 8.004], [-0.002, -4.355, 8.006], [1.26, -6.543, 8.041], [-1.26, -8.026, 8.417], [-0.0, -1.456, 8.44], [-2.517, -1.456, 8.436], [-1.258, -3.597, 8.463], [1.259, -8.022, 8.477], [-3.775, -3.619, 8.485], [-2.497, -5.817, 8.537], [-0.02, -5.82, 8.536], [-1.258, -8.168, 9.833], [-1.259, -3.49, 9.888], [0.003, -1.459, 9.924], [-2.521, -1.46, 9.929], [1.261, -8.17, 9.953], [-2.45, -5.854, 9.954], [-0.066, -5.854, 9.953], [-3.778, -3.501, 9.958], [0.012, -0.104, 10.612], [-2.523, -0.106, 10.616], [-2.481, -2.825, 10.665], [-0.043, -2.827, 10.661], [-1.258, -6.055, 10.689], [1.261, -5.019, 12.069], [-2.09, -8.468, 12.176], [-0.424, -8.465, 12.175], [-2.096, -2.974, 12.254], [-0.433, -2.973, 12.255], [-1.258, -6.685, 12.278], [2.104, -7.295, 13.047], [0.421, -7.294, 13.049], [0.383, -3.152, 13.717], [-2.912, -3.17, 13.721], [-3.772, -0.28, 13.744], [-0.401, -6.063, 13.798], [-2.105, -6.068, 13.81], [-1.247, -1.0, 14.145], [0.39, -4.738, 14.507], [-3.769, -1.832, 14.501], [-2.906, -4.748, 14.514], [-2.128, -7.67, 14.604], [-0.395, -7.66, 14.614], [-0.435, -3.386, 15.278], [-2.091, -3.382, 15.278], [-2.965, -2.085, 16.104], [0.394, -7.93, 16.064], [2.123, -7.888, 16.062], [1.25, -4.996, 16.052], [0.357, -2.027, 16.044], [-1.272, -5.798, 16.386], [-2.18, -0.789, 16.843], [1.264, -6.55, 16.826], [-2.873, -3.703, 16.839], [0.433, -3.605, 16.838], [-0.458, -0.76, 16.793], [-0.472, -8.147, 17.587], [-2.118, -8.127, 17.592], [-3.044, -6.855, 18.477], [-2.084, -4.004, 18.318], [-0.378, -3.832, 18.339], [-1.306, -1.021, 18.354], [0.292, -6.733, 18.285], [-3.815, -1.786, 18.689], [-2.243, -5.537, 19.225], [-1.304, -2.563, 19.141], [2.155, -8.484, 19.121], [0.451, -8.269, 19.109], [-0.538, -5.444, 19.013], [-3.023, -4.102, 19.839], [0.36, -4.139, 19.903]]}}], "notes_on_the_results": {"notes": ["at electron barriers under 0.36 eV the Fermi level is inside r²SCAN's own conduction band, whose electrons may hold the barrier up", "the search could add or remove atoms at the chemical potentials given, as if from a reservoir, and the interface energy includes what that gained; had the two crystals been their only source, with pure elements left over, the same cells would give −4.38 J/m², or less if those elements reacted in turn"]}, "run_times": ["structure search with the learned potential PET-MAD, 4 runs (125 to 234 atoms): 905 to 1,998 s each on 16 vCPUs (AMD EPYC, Intel Xeon).", "r²SCAN relaxation in our DFT code, 2 runs (234 atoms): 619 to 1,014 s each on 16 vCPUs (Intel Xeon).", "r²SCAN single point in our DFT code, 2 runs (234 atoms): 772 to 1,229 s each on 16 vCPUs (Intel Xeon)."]}